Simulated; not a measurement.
{"formula": "TaFeNiIr", "space_group": "Pmmm", "property": "optical response and colour of a metal", "method": {"name": "r²SCAN", "program": "dft", "known_error": "In our tests on 21 metals, its reflectance near 633 nm missed the measured one by 4 percentage points in the median, but by 19 to 28 in copper, TiN and AuAl₂, and in an earlier test by 38 in VN."}, "notes": ["The spectrum is that of independent particles, without local fields or spin–orbit coupling. The free electrons' damping isn't calculated, but taken as 0.1 eV. The transitions between bands are smeared by 0.1 eV, and their lifetimes, which would smooth peaks and dips, are left out.", "A reflectance is a flat surface's at normal incidence, and the colour is that of its mirror reflection in daylight. They and ε are means over polarisations. The film is free-standing and has that mean ε, and the sunlight is AM1.5G. The sphere is far smaller than the wavelength, and a value for a range is a mean over photon energy.", "These are the figures of the magnetic order that is given, and can change much with that order. The plasma energy and colour can be far off if the moments are false.", "The lowest plasmon is taken as the first energy at which ε₁ rises through zero with an ε₂ under 2, or under 5 if that zero is sharp. The strongest peak of energy loss can lie far higher. Over 8 eV ε₁ often grazes zero, so the plasmon can be many eV wide, and another zero could have counted. Its energy hasn't been tested against measurement.", "The remaining notes are on the crystal's structure and ground state.", "r²SCAN puts the magnetic metals Cr, Fe and Co too low in energy beside many of their compounds, so one that has been made can seem unstable, most of all where that element is among its competing phases.", "r²SCAN can give a metal moments that are too large, or that the real one lacks, and can choose the wrong order."], "values": {"unscreened_plasma_energy_of_free_electrons_eV": 4.05, "least_unscreened_plasma_energy_over_polarisations_eV": 3.97, "polarisation_of_plasmon_and_onset": "none, as they are those of the mean ε", "lowest_plasmon_eV": 15.97, "interband_onset_eV": null, "reflectance_percent": {"450 nm": 62, "550 nm": 63, "633 nm": 60, "650 nm": 59}, "permittivity_at_633_nm": {"ε1": 21, "ε2": 39}, "interband_ε2": {"0.5 eV": 33, "0.75 eV": 30, "1 eV": 30, "1.25 eV": 30, "1.5 eV": 31, "2 eV": 40, "3 eV": 26, "5 eV": 10}, "colour_CIELAB": {"L*": 83, "a*": -1, "b*": 0, "C*": 1}, "sunlight_absorbed_by_an_opaque_piece_percent": 41, "daylight_through_a_10_nm_film_percent": 9, "width_of_hyperbolic_range_eV": 0.0, "absorption_of_a_small_sphere_in_water_um2_per_um3": {"400 to 700 nm": 7.4, "700 to 1350 nm": 3.0}, "mean_interband_ε2_from_800_to_2500_nm": 30}, "structure": {"cell": {"a": 3.74, "b": 3.779, "c": 3.773}, "sites": [["Ta", "1a", 0, 0, 0], ["Fe", "1f", 0.5, 0.5, 0], ["Ni", "1d", 0.5, 0, 0.5], ["Ir", "1g", 0, 0.5, 0.5]], "relaxed_in": "r²SCAN", "starting_structure": "a calculated one from the Alexandria database"}, "ground_state": {"method": "r²SCAN", "program": "dft", "energy_above_hull_meV_per_atom": 40, "magnetic_order": "ferromagnetic"}, "notes_on_the_results": {"notes": ["The free electrons' plasma energy is 4.05 eV (4.2 along a, 4.0 along b and 4.0 along c). The mean ε₁ first rises through zero at 0.65 eV, but with an ε₂ of 38 that is too damped to count as a plasmon. The lowest zero that is sharp, or has little loss, is the plasmon at 15.97 eV.", "Up to 8 eV, the mean ε₂ of the transitions between bands has a local peak of 44 at 2.1 eV. It is already over 1 at 0.3 eV, the lowest energy that is looked at, so no onset is given. A clear window, in which it stays under 1 just above the plasmon, is looked for only where the plasmon lies under 5 eV.", "The absorption of a small sphere of it in water has no strong, clear peak between 0.5 and 5 eV, but rises to 46 μm² per μm³ by 5 eV. The sphere's plasmon needs ε₁ near −3.5 and a small ε₂.", "From 2.17 eV to 2.69 eV, ε₁ is negative for one polarisation and positive for another, and that is the widest of several such stretches. But to count as hyperbolic it has to be larger in size than ε₂ in both, and no such range is 0.05 eV wide. Within that stretch it comes nearest at 2.36 eV, where ε is −3.4 + 31i along a, 4.9 + 42i along b and 5.5 + 38i along c."]}, "run_times": {"this_property": ["r²SCAN single point with independent-particle optics (4 atoms, 4,056 k-points, 2,028-point k-mesh for the optics, 72 bands, k·p interpolation between the k-points, spin-polarised): 70 s on 16 vCPUs (AMD EPYC)."]}}